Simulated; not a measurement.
{"formula": "Cu2HfTe3", "space_group": "C2/m", "property": "point defect", "of": {"defect": "interstitial H"}, "method": {"name": "HSE06 supercell at one k-point, with the atoms held where r²SCAN left them after a search in PBEsol, and corrected for its size", "program": "VASP 6.6.1, with our DFT code for the band gap and the permittivities, our DFT code for the step to the valence-band top, and pydefect 0.10.1 for the correction", "known_error": "Hydrogen's levels were 0.09 eV from measured ones on average in eight semiconductors. Any check of this hybrid's levels against measurement, here or in the notes, used r²SCAN's step from the supercell's highest filled level to the valence-band top. None was repeated with the hybrid's own step, which is used here. That step is calculated in our DFT code, and is taken to be the same in VASP."}, "notes": ["Only its likeliest places were calculated, so a lower one may have been missed. Only the nearest neighbours are listed, so longer bonds may be left out.", "A shallow level's depth isn't the hybrid's own, since the model takes its mass and permittivity from the study in r²SCAN.", "The remaining notes are on the crystal's structure and ground state.", "The ground state's two gaps alone don't show whether spin–orbit coupling has inverted the bands.", "r²SCAN puts Cu's and Ag's filled d levels too high, so such a compound's gap is typically 0.6 to 1.1 eV too narrow, and can close."], "caution": "Some of these results are doubtful; see the notes after them.", "values": {"host_band_gap_eV": 0.55, "stable_charges": [0, -1], "transition_levels": [{"charges": "0/-1", "above_valence_band_eV": 0.02, "below_conduction_band_eV": 0.53, "kind": "shallow acceptor"}]}, "structure": {"cell": {"a": 20.421, "b": 4.079, "c": 7.314, "beta": 98.89}, "sites": [["Cu", "4i", 0.0487, 0, 0.1492], ["Cu", "4i", 0.2859, 0, 0.5752], ["Hf", "4i", 0.3535, 0, 0.9469], ["Te", "4i", 0.0807, 0, 0.8226], ["Te", "4i", 0.2496, 0, 0.2176], ["Te", "4i", 0.4152, 0, 0.6389]], "relaxed_in": "r²SCAN", "starting_structure": "a measured one from the Crystallography Open Database"}, "ground_state": {"method": "r²SCAN", "program": "our DFT code", "energy_above_hull_meV_per_atom": 0, "magnetic_order": "none"}, "notes_on_the_results": {"notes": ["Charges from +1 to −1 were calculated, in a supercell of 48 atoms whose images lie 11.0 Å apart. There, at one mean-value k-point, away from Γ, VASP relaxed twelve defect structures with PBEsol, and then, with r²SCAN, the best at each charge that the defect held. A relaxation stops, often at its first step in the second functional, once it is predicted to gain under 4 meV more in the first or 8 meV in the second, and that gain is counted. One that runs out of steps may have up to 50 meV left. The size correction (after Kumagai and Oba) uses a static permittivity of 11 to 22 by axis, from our DFT code's perturbation theory with r²SCAN. That functional gives this crystal a direct gap of only 0.42 eV, so the permittivity is a rough one, from a coarse k-mesh that avoids the points of high symmetry.", "VASP then ran HSE06 on three of the defect's structures and on the perfect cell, with the atoms held. Those are the states that were stable in r²SCAN or might become so, and the hybrid hasn't tested any other charge. The valence-band top is the perfect cell's highest level, moved by HSE06's own step from its k-point to the true top, and the gap of 0.5 eV is HSE06's by our DFT code. These values leave out spin–orbit coupling, which narrows the ground state's gap by 0.10 eV. The step from the perfect cell's highest filled level to the valence-band top is 0.43 eV, by two HSE06 runs in our DFT code on r²SCAN's structures: the perfect supercell at its one k-point, and the crystal's own cell on a k-mesh. Having only one k-point shifts that level, usually downwards through the exact exchange, and counting the step from it cancels that error.", "As the Fermi level rises through the gap, the defect's charge goes from 0 to −1. (0/−1) is shallow: no deeper state of its hole was found, and a hydrogen-like model with a calculated band mass of 0.32 free-electron masses binds it by roughly 0.019 eV. No positive state was found to be stable in the gap (though the crossing (+1/−1) lies only 0.01 eV inside the valence band).", "Counting from the valence-band top, the study from r²SCAN's energies, in the same gap, has (+1/0) at 0.14 eV; (0/−1) at 0.16 eV.", "At a charge of −1, it has 2 Hf at 1.87 to 1.90 Å and 1 Cu at 1.89 Å."]}, "run_times": {"this_property": ["Our DFT code, r²SCAN single point (12 atoms, 36 k-points): 8 s on 4 vCPUs (AMD EPYC 9R45).", "Our DFT code, HSE06 single point with band energies, 3 runs (12 atoms, 64 k-points): from 3.5 min (bands at 3 k-points) to 6.2 min (bands at 10 k-points) on 16 vCPUs (AMD EPYC), summing to 15 min.", "Our DFT code, HSE06 single point (12 atoms, 64 k-points): 3.0 min on 16 vCPUs (AMD EPYC).", "Our DFT code, r²SCAN single point with band energies (12 atoms, 80 k-points, bands at 4 k-points): 13 s on 4 vCPUs (Intel Xeon 6975P-C).", "Our DFT code, r²SCAN DFPT permittivity and Born charges with their ground state (12 atoms, 36 k-points): 3.2 min on 16 vCPUs (AMD EPYC).", "Our DFT code, r²SCAN DFPT Γ-point phonons with their ground state (12 atoms, 36 k-points): 29 min on 16 vCPUs (Intel Xeon).", "pydefect, finite-size charge corrections, 14 runs: 2 to 3 s each on 4 vCPUs, summing to 31 s.", "Our DFT code, HSE06 single point of the perfect supercell for the step to the valence-band top (48 atoms, 1 k-point): 17 s on 16 vCPUs (Intel Xeon).", "Our DFT code, HSE06 single point with band edges for the step to the valence-band top (12 atoms, 84 k-points): 33 s on 16 vCPUs (Intel Xeon).", "Its runs, timed or not, include those on the perfect crystal, and the semilocal search for the defect's structures."]}}